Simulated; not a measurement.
{"formula": "MnNi2Ge3", "space_group": "Cmmm", "property": "orbital make-up of the electronic states", "method": {"name": "r²SCAN, with Löwdin's projections of the states", "program": "our DFT code", "known_error": "In our tests on 61 crystals, our DFT code and VASP agreed within 0.05 eV on a centre and 1 point on a share nine times in ten, but another choice of orbitals often changes a share by 10 to 60% of itself, and typically moves a centre by 0.1 eV, or by 0.3 for an early metal's d and 0.7 for a metal's p."}, "notes": ["Our DFT code projects the states on free atoms' orbitals, made orthogonal by Löwdin's method, and our own script averages over energy, so counts and shares are approximate.", "A shell's centre is the mean energy of the middle 80% of its filled states, over all its element's atoms, and its marks are the means around their 10% and 90% points. Its count includes its share of the bonds, so a formally empty shell has one too.", "Energies are from the Fermi level, and states are counted down to −12 eV, or −17 for Ge 4s and Ge 4p. A shell may have gaps between its marks, so its centre is a mean and needn't be a level. Weight in a distant band can pull a mark far out, and the centre too.", "Densities of states are of both spins, and are converged to about 5%, except beside narrow peaks and in dips. Those at the Fermi level are averaged over about 0.1 eV, so beside a steep edge they take in its tail.", "The rest of the states lies in shells that aren't named, such as most elements' outer s, or in no orbital, as between the atoms. Most metals' empty p shells aren't projected on, so their neighbours' counts and shares take in part of that weight.", "The remaining notes are on the crystal's structure and ground state.", "r²SCAN can give a metal moments that are too large, or that the real one lacks, and can choose the wrong order."], "structure": {"cell": {"a": 4.981, "b": 8.961, "c": 3.932}, "sites": [["Mn", "2a", 0, 0, 0], ["Ni", "4e", 0.25, 0.25, 0], ["Ge", "2b", 0.5, 0, 0], ["Ge", "4j", 0, 0.1738, 0.5]], "relaxed_in": "r²SCAN", "starting_structure": "a calculated one from the Open Quantum Materials Database"}, "values": {"filled_shells": {"Mn 3d": {"electrons_per_atom": 5.8, "centre_eV": -2.81, "lower_mark_eV": -5.0, "upper_mark_eV": -0.8}, "Ni 3d": {"electrons_per_atom": 8.9, "centre_eV": -2.49, "lower_mark_eV": -4.3, "upper_mark_eV": -1.0}, "Ge 4s": {"electrons_per_atom": 1.5, "centre_eV": -9.16, "lower_mark_eV": -11.5, "upper_mark_eV": -4.3}, "Ge 4p": {"electrons_per_atom": 2.9, "centre_eV": -3.92, "lower_mark_eV": -7.8, "upper_mark_eV": -0.9}}, "states_at_the_fermi_level_per_eV_per_atom": 0.53, "mean_states_per_eV_per_atom_in_ranges_from_the_fermi_level": {"−1.5 to 0 eV": 0.69, "−0.3 to 0 eV": 0.5, "0 to 0.3 eV": 0.48, "0 to 1.5 eV": 0.52}, "shares_at_the_fermi_level_percent": {"Ni 3d": 40, "Ge 4p": 32, "Mn 3d": 18, "Ge 4s": 6, "the rest": 3}, "states_at_the_fermi_level_per_eV_per_atom_of_its_element": {"Mn 3d": 0.56, "Ni 3d": 0.64, "Ge 4s": 0.068, "Ge 4p": 0.34}}, "ground_state": {"method": "r²SCAN", "program": "our DFT code", "energy_above_hull_meV_per_atom": 121, "magnetic_order": "antiferromagnetic"}, "notes_on_the_results": {"notes": ["Within 1.5 eV of the Fermi level the density of states, per eV and atom and averaged over about 0.1 eV, is highest (1.68) at the lower end of that range. Within 1.5 eV of the Fermi level it is lowest (0.39) at +0.45 eV."]}, "run_times": {"this_property": ["Our DFT code, r²SCAN single point with density of states (12 atoms, 252 k-points, 1,768-point k-mesh for the density of states, spin-polarised): 71 s on 16 vCPUs (Intel Xeon)."]}}